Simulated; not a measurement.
{"formula": "NbRhGe", "space_group": "F-43m", "property": "point defect", "of": {"defect": "P on Ge's site"}, "method": {"name": "DD-RSH-CAM supercell at one k-point, with the atoms held where r²SCAN left them after a search in PBEsol, and corrected for its size", "program": "VASP 6.6.1, with our DFT code for the band gap and the permittivities, and pydefect 0.10.1 for the correction", "known_error": "Seventeen donors' levels were 0.19 eV from measured ones on average, but the six deeper than 0.1 eV were 0.4 off and the worst 1.7."}, "notes": ["Charges from +1 to −1 were calculated, in a supercell of 48 atoms whose images lie 10.3 Å apart. There, at one mean-value k-point, away from Γ, VASP relaxed ten defect structures with PBEsol, and then, with r²SCAN, the best at each charge that the defect held. A relaxation stops, often at its first step in the second functional, once it is predicted to gain under 4 meV more in the first or 8 meV in the second, and that gain is counted. One that runs out of steps may have up to 50 meV left. The size correction (after Kumagai and Oba) uses a static permittivity of 29.", "Only the nearest neighbours are listed, so longer bonds may be left out.", "A shallow level's depth isn't the hybrid's own, since the model takes its mass and permittivity from the study in r²SCAN.", "The remaining notes are on the crystal's structure and ground state.", "In an intermetallic compound, boride, carbide or silicide of a transition metal, the gap in r²SCAN can be too wide as well as too narrow."], "caution": "Some of these results are doubtful; see the notes after them.", "structure": {"cell": {"a": 5.94}, "sites": [["Nb", "4a", 0, 0, 0], ["Rh", "4c", 0.25, 0.25, 0.25], ["Ge", "4b", 0.5, 0.5, 0.5]], "relaxed_in": "r²SCAN", "starting_structure": "a guess, made by putting other elements into a known structure and scaling its cell"}, "values": {"host_band_gap_eV": 1.06, "stable_charges": [1, 0], "further_charges_may_be_stable": true, "transition_levels": [{"charges": "+1/0", "above_valence_band_eV": 1.06, "below_conduction_band_eV": 0.0, "kind": "shallow donor"}]}, "ground_state": {"method": "r²SCAN", "program": "our DFT code", "energy_above_hull_meV_per_atom": 7, "magnetic_order": "none"}, "notes_on_the_results": {"notes": ["VASP then ran DD-RSH-CAM on two of the defect's structures and on the perfect cell, with the atoms held. Those are the states that were stable in r²SCAN or might become so, and the hybrid hasn't tested any other charge. The valence-band top is the perfect cell's highest level, moved by r²SCAN's step from its k-point to the true top, and the gap of 1.1 eV is DD-RSH-CAM's by our DFT code. DD-RSH-CAM's share of exact exchange falls from 100% at short range to 5% at long range, which is the inverse of the crystal's electronic permittivity, and is half way between at 0.3 Å. Where a band edge is made of d levels whose shell isn't full, DD-RSH-CAM's gap can be far too wide: by 1 to 3 eV in the monoxides from MnO to NiO (Liu et al., 2020, J. Phys.: Condens. Matter 32, 015502). In our tests it is 0.7 eV too wide in TiO₂, whose shell is empty, and in LiCoO₂, whose cobalt has no moment, it is 6.5 eV where HSE06 gives 4.2.", "As the Fermi level rises through the gap, the defect's charge goes from +1 to 0. (+1/0) is shallow: no deeper state of its electron was found, and a hydrogen-like model with a calculated band mass of 0.24 free-electron masses binds it by under 0.01 eV. No negative state was found to be stable in the gap.", "Counting from the valence-band top, the study from r²SCAN's energies, in HSE06's gap of 1.3 eV, has (+1/0) shallow, under 0.01 eV from the conduction-band bottom by a hydrogen-like model.", "At a charge of +1, it has 4 Rh at 2.50 Å and 6 Nb at 2.98 Å, where Ge had 4 Rh at 2.57 Å and 6 Nb at 2.97 Å.", "In DD-RSH-CAM some of the charge is in a band at a charge of 0, so that state is left out.", "This method can miss carriers that trap themselves on low-spin Co in its oxides, so it may miss one on Rh here, and a shallow level may in truth be deep. At a charge of −1 the extra electrons spread widely from each of the search's usual starting structures that settled in PBEsol, whose conduction band lies too low. So four distorted starting structures were relaxed again at a k-point where that band lies 0.58 eV higher. None gave a settled structure with those electrons localised in the gap. A DX centre isn't ruled out.", "These further numbers aren't settled. A state at a charge of 0 isn't counted, since some of the charge is in a band. If it is counted, then by DD-RSH-CAM's own states, at +1 and 0, (+1/0) lies 0.11 eV inside the conduction band. The energy of so spread an electron depends on the cell. At its one k-point, the perfect crystal's lowest empty level lies 0.30 eV above the conduction-band bottom, and the electron gains up to 0.10 eV by exchange with itself.", "The remaining notes are on the crystal's structure and ground state.", "The crystal lies 7 meV per atom above another structure of this formula, one from the Materials Project in space group Pnma."]}, "run_times": {"this_property": ["Our DFT code, r²SCAN DFPT permittivity and Born charges with their ground state (3 atoms, 432 k-points, 1,024-point k-mesh for the density and further k-points of its own for the field's response): 26 s on 4 vCPUs (AMD EPYC).", "Our DFT code, RPA@r²SCAN dielectric matrix at one q-point with its ground state (3 atoms, 2×2×2 k-mesh, 470 empty bands, 150 eV screening cutoff): 3 s on 4 vCPUs (AMD EPYC).", "Our DFT code, DD-RSH-CAM single point (3 atoms, 7×7×7 k-mesh): 16 s on 16 vCPUs (Intel Xeon).", "Our DFT code, DD-RSH-CAM's screened stand-in single point with band energies (3 atoms, 7×7×7 k-mesh, bands at 3 k-points): 36 s on 16 vCPUs (Intel Xeon).", "Our DFT code, r²SCAN single point (3 atoms, 6×6×6 k-mesh): 5 s on 4 vCPUs (Intel Xeon).", "Our DFT code, HSE06 single point with band energies (3 atoms, 7×7×7 k-mesh, bands at 3 k-points): 23 s on 16 vCPUs (Intel Xeon).", "Our DFT code, r²SCAN single point with band energies (3 atoms, 7×7×7 k-mesh, bands at 4 k-points): 6 s on 4 vCPUs (Intel Xeon).", "Our DFT code, r²SCAN DFPT Γ-point phonons, permittivity and Born charges with their ground state (3 atoms, 432 k-points, 1,024-point k-mesh for the density and further k-points of its own for the field's response): 32 s on 4 vCPUs (Intel Xeon).", "pydefect, finite-size charge corrections, 10 runs: 2 to 3 s each on 4 vCPUs (AMD EPYC), summing to 24 s.", "Its runs, timed or not, include those on the perfect crystal, and the semilocal search for the defect's structures."]}}